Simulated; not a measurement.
{"material": "Pm-3m RuAl(110) on P6₃/mmc Ti(0001)", "family": "joints between two conductors", "design": {"substrate": "Ti", "film": "RuAl", "fit": 1}, "method": "One abrupt interface between two stoichiometric slabs in vacuum, at 0 K, with the film strained to the substrate. Indices are on the axes of each space group's standard setting. Each crystal was relaxed beforehand in r²SCAN+rVV10 in VASP. The learned potential PET-MAD ranked its faces and endings, and with D3 chose the arrangement, and but for magnetic metals and some other magnets set the film's thinning and inner displacements and each slab's far face, which DFT holds as they are. r²SCAN+rVV10 in our DFT code (PAW, 480 eV, dipole correction) relaxed up to 6 Å on each side of the interface, and the same atoms of each slab alone, for up to three pairs of endings. The values are those of the pair with the highest work of separation less the cost of its two cuts, which is the potential's less what the bare slabs gain in DFT.", "check_against_measurements": {"summary": "The works were compared with published values for 30 pairs. The 6 pairs of solid elements, whose values rest on estimated surface energies, were 0.27 J/m² off (root mean square), but the 24 of a metal on a carbide, nitride or boride, mostly measured as liquid drops and then raised by 28% (the median by which the solid metals' calculated surface energies exceed their liquids' measured surface tensions), were 1.3 J/m² too high on average, and their differences hardly beat predicting none (1.15 against 1.26 J/m²). The work functions of 41 faces, nearly all of elements, were 0.31 eV off, and 0.11 eV too low on average. Works between other compounds, and the distance, are unchecked. About a fifth of the library was added after this comparison: most of its magnets, ordered alloys and semimetals, every crystal of over 24 atoms, and those with Pr, Nd or a noble gas.", "properties": {"work of separation": {"bar": "missed, with an error in a change of 1.18 J/m², against a bar of 0.45 and 1.44 for predicting no change", "least_change_taken_as_resolved": "1.45 J/m²"}, "contact potential": {"bar": "missed, with an error in a change of 0.41 eV, against a bar of 0.30 and 0.82 for predicting no change", "least_change_taken_as_resolved": "0.45 eV"}}}, "warnings": ["Nothing tests how far the two crystals would react in time, or whether this interface could be grown. Other faces, endings or oxygen contents can give very different values."], "substrate": {"formula": "Ti", "space_group": "P6_3/mmc", "lattice_lengths_A": [2.93, 2.93, 4.638], "face": "(0001)", "cells_in_the_ending": 1, "outer_planes_before_relaxing": "Ti, Ti at 2.3 Å", "bare_work_function_eV": 4.69}, "film": {"formula": "RuAl", "space_group": "Pm-3m", "lattice_lengths_A": [2.979, 2.979, 2.979], "face": "(110)", "cells_in_the_ending": 1, "outer_planes_before_relaxing": "RuAl, RuAl at 2.1 Å", "on_the_relaxed_bare_face": "each element's outermost atom lies at a depth of 0.0 Å for Ru and 0.0 Å for Al", "note": "The lattice lengths are the unstrained crystal's, and the bare levels the strained film's.", "bare_work_function_eV": 4.83}, "fit": "6 cells of RuAl(110) on 10 of Ti(0001), with [1-11] along [1-100], in 74.3 Å² and 122 atoms; the film is strained by +0.4% and −1.6% in the plane and +0.6% along its normal", "values": {"work_of_separation_J_per_m2": 5.24, "shortest_distance_across_A": 2.32, "contact_potential_eV": 0.14}, "standard_errors": {}, "definitions": {"work_of_separation_J_per_m2": "The energy to part the interface into two relaxed slabs, with the film still strained.", "shortest_distance_across_A": "The shortest distance between an atom of the substrate and one of the film.", "contact_potential_eV": "The film's work function less the substrate's, on the bare faces that join."}, "search": ["the learned potential PET-MAD, with D3's dispersion, relaxed 32 placings, and has a work of separation of 5.35 J/m² for this one", "Ti ends, before relaxing and in one cell of its face, in Ti, Ti at 2.3 Å", "RuAl ends, before relaxing and in one cell of its face, in RuAl, RuAl at 2.1 Å"], "other_endings": [], "bonding": "shortest distance across 2.32 Å (Ru–Ti, the film's atom first); contacts within 1.17 times their covalent radii and 0.7 Å of both atoms' shortest: Ru–Ti 18.8 per nm² at 2.32–3.13 Å, Al–Ti 14.8 per nm² at 2.61–3.04 Å", "structure": {"cell_A": [[0.0, 5.075, 0.0], [-14.65, 0.0, 0.0], [0.0, 0.0, 35.84]], "symbols": "Ti Ti Ti Ti Ti Ti Ti Ti Ti Ti Ti Ti Ti Ti Ti Ti Ti Ti Ti Ti Ti Ti Ti Ti Ti Ti Ti Ti Ti Ti Ti Ti Ti Ti Ti Ti Ti Ti Ti Ti Ti Ti Ti Ti Ti Ti Ti Ti Ti Ti Ru Al Ru Al Ru Al Ru Al Ru Al Ru Al Ru Al Ru Al Ru Al Ru Al Ru Al Ru Al Ru Al Ru Al Ru Al Ru Al Ru Al Ru Al Ru Al Ru Al Ru Al Ru Al Ru Al Ru Al Ru Al Ru Al Ru Al Ru Al Ru Al Ru Al Ru Al Ru Al Ru Al Ru Al Ru Al Ru Al", "substrate_atoms": 50, "positions_from_the_learned_potential_A": [[-10.26, 0.85, 6.94], [-11.72, 1.69, 9.11], [-10.26, 0.85, 11.47], [-11.71, 1.69, 13.76], [-10.16, 0.91, 16.09], [-11.73, 3.38, 6.94], [-13.18, 4.23, 9.11], [-11.72, 3.38, 11.47], [-13.2, 4.17, 13.75], [-11.77, 3.28, 16.08], [-7.33, 0.85, 6.94], [-8.79, 1.69, 9.11], [-7.32, 0.85, 11.47], [-8.78, 1.74, 13.77], [-7.34, 1.09, 16.09], [-8.8, 3.38, 6.94], [-10.26, 4.23, 9.11], [-8.79, 3.38, 11.47], [-10.3, 4.25, 13.75], [-8.92, 3.57, 16.09], [-4.4, 0.85, 6.94], [-5.86, 1.69, 9.11], [-4.39, 0.85, 11.47], [-5.83, 1.71, 13.77], [-4.48, 0.82, 16.15], [-5.87, 3.38, 6.94], [-7.32, 4.23, 9.11], [-5.86, 3.38, 11.47], [-7.33, 4.28, 13.81], [-5.87, 3.45, 16.0], [-1.47, 0.85, 6.94], [-2.93, 1.69, 9.11], [-1.46, 0.85, 11.47], [-2.92, 1.68, 13.82], [-1.46, 0.78, 16.01], [-2.94, 3.38, 6.94], [-4.39, 4.23, 9.11], [-2.93, 3.38, 11.47], [-4.35, 4.24, 13.79], [-2.88, 3.41, 16.15], [-13.19, 0.85, 6.94], [-14.65, 1.69, 9.11], [-13.18, 0.85, 11.47], [-14.62, 1.63, 13.79], [-13.03, 0.65, 16.08], [-0.01, 3.38, 6.94], [-1.46, 4.23, 9.11], [-0.0, 3.38, 11.47], [-1.44, 4.18, 13.79], [-14.64, 3.17, 16.09], [-4.87, 2.93, 28.9], [-7.31, 2.09, 28.86], [-6.09, 1.24, 26.78], [-6.09, 3.78, 26.81], [-4.87, 2.94, 24.7], [-7.31, 2.09, 24.69], [-6.1, 1.23, 22.59], [-6.1, 3.77, 22.61], [-4.86, 2.92, 20.52], [-7.3, 2.04, 20.48], [-6.05, 1.18, 18.19], [-6.08, 3.75, 18.59], [-7.31, 4.62, 28.9], [-9.76, 3.78, 28.86], [-8.54, 2.93, 26.78], [-8.54, 0.4, 26.81], [-7.31, 4.63, 24.7], [-9.76, 3.78, 24.69], [-8.54, 2.92, 22.58], [-8.54, 0.39, 22.6], [-7.33, 4.59, 20.5], [-9.76, 3.76, 20.44], [-8.44, 2.79, 18.22], [-8.54, 0.28, 18.47], [-12.2, 2.93, 28.9], [-14.64, 2.09, 28.86], [-13.42, 1.24, 26.78], [-13.42, 3.78, 26.81], [-12.2, 2.94, 24.7], [-14.64, 2.09, 24.69], [-13.41, 1.25, 22.58], [-13.41, 3.79, 22.6], [-12.2, 2.96, 20.47], [-0.01, 2.13, 20.48], [-13.51, 1.39, 18.22], [-13.42, 3.9, 18.47], [-9.76, 1.24, 28.9], [-12.2, 0.4, 28.86], [-10.98, 4.62, 26.78], [-10.98, 2.09, 26.81], [-9.76, 1.24, 24.7], [-12.2, 0.4, 24.69], [-10.98, 4.63, 22.57], [-10.98, 2.09, 22.59], [-9.76, 1.22, 20.46], [-12.2, 0.42, 20.44], [-10.99, 4.64, 18.09], [-10.98, 2.1, 18.48], [-14.64, 4.62, 28.9], [-2.43, 3.78, 28.86], [-1.21, 2.93, 26.78], [-1.21, 0.4, 26.81], [-14.64, 4.63, 24.7], [-2.43, 3.78, 24.69], [-1.21, 2.95, 22.59], [-1.21, 0.41, 22.61], [-14.62, 4.65, 20.51], [-2.43, 3.79, 20.48], [-1.26, 2.99, 18.18], [-1.21, 0.42, 18.59], [-2.43, 1.24, 28.9], [-4.87, 0.4, 28.86], [-3.65, 4.62, 26.78], [-3.65, 2.09, 26.81], [-2.43, 1.24, 24.7], [-4.87, 0.4, 24.69], [-3.65, 4.63, 22.59], [-3.65, 2.09, 22.63], [-2.44, 1.26, 20.52], [-4.87, 0.38, 20.48], [-3.65, 4.64, 18.2], [-3.65, 2.09, 18.5]], "relaxed_positions_A": [[-10.26, 0.85, 6.94], [-11.72, 1.69, 9.11], [-10.26, 0.85, 11.47], [-11.71, 1.69, 13.77], [-10.17, 0.88, 16.07], [-11.73, 3.38, 6.94], [-13.18, 4.23, 9.11], [-11.72, 3.38, 11.47], [-13.19, 4.17, 13.76], [-11.75, 3.32, 16.08], [-7.33, 0.85, 6.94], [-8.79, 1.69, 9.11], [-7.32, 0.85, 11.47], [-8.79, 1.72, 13.76], [-7.33, 1.05, 16.1], [-8.8, 3.38, 6.94], [-10.26, 4.23, 9.11], [-8.79, 3.38, 11.47], [-10.3, 4.25, 13.74], [-8.88, 3.54, 16.03], [-4.4, 0.85, 6.94], [-5.86, 1.69, 9.11], [-4.39, 0.85, 11.47], [-5.85, 1.73, 13.77], [-4.45, 0.81, 16.11], [-5.87, 3.38, 6.94], [-7.32, 4.23, 9.11], [-5.86, 3.38, 11.47], [-7.32, 4.29, 13.83], [-5.84, 3.43, 16.02], [-1.47, 0.85, 6.94], [-2.93, 1.69, 9.11], [-1.46, 0.85, 11.47], [-2.92, 1.68, 13.84], [-1.46, 0.77, 16.03], [-2.94, 3.38, 6.94], [-4.39, 4.23, 9.11], [-2.93, 3.38, 11.47], [-4.39, 4.23, 13.77], [-2.88, 3.4, 16.11], [-13.19, 0.85, 6.94], [-14.65, 1.69, 9.11], [-13.18, 0.85, 11.47], [-14.66, 1.64, 13.77], [-13.05, 0.7, 16.04], [-0.01, 3.38, 6.94], [-1.46, 4.23, 9.11], [0.0, 3.38, 11.47], [-1.46, 4.22, 13.77], [-14.64, 3.19, 16.07], [-4.87, 2.93, 28.92], [-7.31, 2.08, 28.89], [-6.09, 1.24, 26.81], [-6.09, 3.78, 26.84], [-4.87, 2.93, 24.73], [-7.31, 2.09, 24.71], [-6.1, 1.23, 22.6], [-6.09, 3.77, 22.63], [-4.85, 2.92, 20.53], [-7.3, 2.05, 20.48], [-6.04, 1.17, 18.17], [-6.09, 3.74, 18.6], [-7.31, 4.62, 28.92], [-9.76, 3.78, 28.89], [-8.53, 2.93, 26.81], [-8.54, 0.39, 26.84], [-7.31, 4.63, 24.73], [-9.75, 3.78, 24.71], [-8.54, 2.92, 22.59], [-8.55, 0.39, 22.62], [-7.33, 4.6, 20.52], [-9.76, 3.75, 20.44], [-8.44, 2.76, 18.19], [-8.53, 0.25, 18.46], [-12.2, 2.93, 28.92], [-14.64, 2.08, 28.89], [-13.42, 1.24, 26.81], [-13.42, 3.78, 26.84], [-12.2, 2.93, 24.73], [-14.64, 2.09, 24.71], [-13.41, 1.25, 22.59], [-13.41, 3.79, 22.62], [-12.2, 2.96, 20.47], [-0.0, 2.12, 20.49], [-13.52, 1.4, 18.2], [-13.42, 3.92, 18.46], [-9.75, 1.24, 28.92], [-12.2, 0.39, 28.89], [-10.98, 4.62, 26.81], [-10.98, 2.09, 26.84], [-9.75, 1.24, 24.73], [-12.2, 0.4, 24.71], [-10.98, 4.62, 22.58], [-10.97, 2.09, 22.6], [-9.75, 1.22, 20.47], [-12.19, 0.42, 20.44], [-10.99, 4.63, 18.08], [-10.98, 2.08, 18.48], [-14.64, 4.62, 28.92], [-2.43, 3.78, 28.89], [-1.21, 2.93, 26.81], [-1.21, 0.39, 26.84], [-14.64, 4.63, 24.73], [-2.43, 3.78, 24.71], [-1.21, 2.95, 22.6], [-1.2, 0.4, 22.63], [-14.62, 4.65, 20.51], [-2.43, 3.8, 20.48], [-1.25, 3.01, 18.16], [-1.22, 0.43, 18.61], [-2.43, 1.24, 28.92], [-4.87, 0.39, 28.89], [-3.65, 4.62, 26.81], [-3.65, 2.09, 26.84], [-2.43, 1.24, 24.73], [-4.87, 0.4, 24.71], [-3.65, 4.62, 22.6], [-3.65, 2.09, 22.64], [-2.45, 1.26, 20.54], [-4.88, 0.38, 20.48], [-3.65, 4.63, 18.18], [-3.64, 2.09, 18.48]], "largest_force_eV_per_A": 0.029}, "run_times": ["structure search with the learned potential PET-MAD and D3 (122 atoms): 100 s on 16 vCPUs (Intel Xeon).", "r²SCAN+rVV10 relaxation of a slab in our DFT code, 3 runs (50 to 122 atoms): 106 to 382 s each on 16 vCPUs (Intel Xeon).", "r²SCAN+rVV10 single point of a slab in our DFT code, 3 runs (50 to 122 atoms): 64 to 196 s each on 16 vCPUs (Intel Xeon)."]}